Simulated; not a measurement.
{"material": "amorphous Si₀.₆Ga₀.₄O₁.₈ on 4H-SiC", "family": "amorphous insulators on GaN and silicon carbide", "design": {"channel": "4H-SiC", "host": "Si", "guest": "Ga", "share": 0.4, "nitrogen": 0}, "what": "one periodic stack of amorphous Si₀.₆Ga₀.₄O₁.₈ and 4H-SiC(0001), with two interfaces", "formula": "Ga16C120H24O84Si144", "method": "Quenched from the melt with the learned potential PET-MAD, and partly relaxed in r²SCAN with the channel's inner planes held. The barriers use this stack's line-up, HSE06 edges for the channel, and dielectric-dependent PBE0 edges for the vibrating glass. The channel is two mirrored halves, whose backs are capped with hydrogen and face each other across a gap.", "check_against_measurements": {"summary": "Barriers for holes were compared with 18 photoemission values from three groups, mostly of simple oxides on GaN. A change of insulator within one group's values was 0.63 eV off, against 1.03 eV for predicting no change, but among the metal oxides alone it was hardly better than predicting no change. Barriers for electrons failed the same check (1.6 eV off, no better than no change), and oxynitrides, the interface's own dipole and the other properties are unchecked.", "properties": {"barrier for holes": {"bar": "missed, with an error in a change of 0.63 eV, where 0.5 was allowed and predicting no change gives 1.03", "least_change_taken_as_resolved": "0.65 eV"}}, "failed": {"barrier for electrons": "an error in a change of 1.63 eV, against a bar of 0.50 and 1.60 for predicting no change"}}, "known_limit": "Against 12 measured cases on GaN and SiC, ten of this method's conduction edges were within about 0.8 eV, as often high as low. MgO's was about 3 eV too low, and that of an oxide of Al and Ti 1.5 eV too high. So a change in the barrier for electrons between insulators was no better than predicting none.", "caveats": ["By our own rule, a cell is partly crystallised if its cations' strongest Bragg peak is over half a perfect crystal's. Glassy ones have 0.15 to 0.4 of it, and some lie between.", "The hybrid's gaps of these glasses can miss those of real films by about 2 eV either way. Silica's is 9.9 eV against a measured 8.9 (Afanas'ev and Stesmans, 2000), and MgO's barriers on GaN are 2.3 eV for holes and 0.1 for electrons, against a measured 1.2 and 2.8 (Supardan and colleagues, 2019)."], "against_photoemission": "This very pair wasn't compared. In the check's SiO₂ on 4H-SiC, the insulator's conduction edge over the channel's valence edge is 0.13 eV above one group's measured value, and the barrier for holes is 0.88 eV above one group's measured value. This design may miss by another amount.", "quench_ps": 13.8, "partly_crystallised": false, "strongest_bragg_peak_of_the_cations": 0.256, "barriers_ev": {"electrons": 0.924, "holes": 3.252}, "r2scan_gap_at_one_k_point_ev": 2.198, "largest_force_left_ev_angstrom": 0.072, "structure_from_learned_potential": {"lattice_angstrom": [[9.228, 5.328, 0.0], [-9.228, 5.328, 0.0], [0.0, 0.0, 47.142]], "sites_fractional": [["Si", 0.0002, 0.4974, 0.5792], ["Si", 0.162, 0.8223, 0.5834], ["Si", 0.9995, 0.0032, 0.5796], ["Si", 0.167, 0.3326, 0.5807], ["Si", 0.3298, 0.6644, 0.5798], ["Si", 0.3282, 0.1657, 0.5829], ["Si", 0.4956, 0.5028, 0.5825], ["Si", 0.6651, 0.8374, 0.5808], ["Si", 0.5006, 0.0015, 0.5808], ["Si", 0.6683, 0.3369, 0.5834], ["Si", 0.8326, 0.6728, 0.5809], ["Si", 0.8313, 0.1666, 0.58], ["C", 0.1648, 0.665, 0.5666], ["C", 0.3289, 0.9969, 0.5707], ["C", 0.1673, 0.1683, 0.567], ["C", 0.3301, 0.4984, 0.5673], ["C", 0.4971, 0.8331, 0.5674], ["C", 0.4985, 0.3334, 0.5703], ["C", 0.6643, 0.6685, 0.5685], ["C", 0.8324, 0.0005, 0.5669], ["C", 0.666, 0.1705, 0.5677], ["C", 0.8328, 0.5029, 0.5688], ["C", 0.0025, 0.8354, 0.5686], ["C", 0.9996, 0.3304, 0.5677], ["Si", 0.1665, 0.667, 0.5273], ["Si", 0.332, 0.9992, 0.5288], ["Si", 0.1673, 0.1675, 0.5275], ["Si", 0.3326, 0.4993, 0.5276], ["Si", 0.4996, 0.8333, 0.5277], ["Si", 0.4996, 0.3331, 0.529], ["Si", 0.6659, 0.6669, 0.5282], ["Si", 0.833, 0.9999, 0.5274], ["Si", 0.6664, 0.1677, 0.5279], ["Si", 0.8327, 0.5004, 0.5282], ["Si", 0.0009, 0.8336, 0.5281], ["Si", 0.0002, 0.3325, 0.5275], ["C", 0.1667, 0.5, 0.5147], ["C", 0.3333, 0.8333, 0.5147], ["C", 0.1667, 1.0, 0.5147], ["C", 0.3333, 0.3333, 0.5147], ["C", 0.5, 0.6667, 0.5147], ["C", 0.5, 0.1667, 0.5147], ["C", 0.6667, 0.5, 0.5147], ["C", 0.8333, 0.8333, 0.5147], ["C", 0.6667, 1.0, 0.5147], ["C", 0.8333, 0.3333, 0.5147], ["C", 0.0, 0.6667, 0.5147], ["C", 0.0, 0.1667, 0.5147], ["Si", 0.1667, 0.5, 0.4745], ["Si", 0.3333, 0.8333, 0.4745], ["Si", 0.1667, 1.0, 0.4745], ["Si", 0.3333, 0.3333, 0.4745], ["Si", 0.5, 0.6667, 0.4745], ["Si", 0.5, 0.1667, 0.4745], ["Si", 0.6667, 0.5, 0.4745], ["Si", 0.8333, 0.8333, 0.4745], ["Si", 0.6667, 1.0, 0.4745], ["Si", 0.8333, 0.3333, 0.4745], ["Si", 0.0, 0.6667, 0.4745], ["Si", 0.0, 0.1667, 0.4745], ["C", 0.1667, 0.6667, 0.4611], ["C", 0.3333, 0.0, 0.4611], ["C", 0.1667, 0.1667, 0.4611], ["C", 0.3333, 0.5, 0.4611], ["C", 0.5, 0.8333, 0.4611], ["C", 0.5, 0.3333, 0.4611], ["C", 0.6667, 0.6667, 0.4611], ["C", 0.8333, 0.0, 0.4611], ["C", 0.6667, 0.1667, 0.4611], ["C", 0.8333, 0.5, 0.4611], ["C", 0.0, 0.8333, 0.4611], ["C", 0.0, 0.3333, 0.4611], ["Si", 0.1667, 0.6667, 0.4211], ["Si", 0.3333, 0.0, 0.4211], ["Si", 0.1667, 0.1667, 0.4211], ["Si", 0.3333, 0.5, 0.4211], ["Si", 0.5, 0.8333, 0.4211], ["Si", 0.5, 0.3333, 0.4211], ["Si", 0.6667, 0.6667, 0.4211], ["Si", 0.8333, 0.0, 0.4211], ["Si", 0.6667, 0.1667, 0.4211], ["Si", 0.8333, 0.5, 0.4211], ["Si", 0.0, 0.8333, 0.4211], ["Si", 0.0, 0.3333, 0.4211], ["C", 1.0, 0.5, 0.4078], ["C", 0.1667, 0.8333, 0.4078], ["C", 0.0, 0.0, 0.4078], ["C", 0.1667, 0.3333, 0.4078], ["C", 0.3333, 0.6667, 0.4078], ["C", 0.3333, 0.1667, 0.4078], ["C", 0.5, 0.5, 0.4078], ["C", 0.6667, 0.8333, 0.4078], ["C", 0.5, 1.0, 0.4078], ["C", 0.6667, 0.3333, 0.4078], ["C", 0.8333, 0.6667, 0.4078], ["C", 0.8333, 0.1667, 0.4078], ["Si", 1.0, 0.5, 0.3677], ["Si", 0.1667, 0.8333, 0.3677], ["Si", 0.0, 0.0, 0.3677], ["Si", 0.1667, 0.3333, 0.3677], ["Si", 0.3333, 0.6667, 0.3677], ["Si", 0.3333, 0.1667, 0.3677], ["Si", 0.5, 0.5, 0.3677], ["Si", 0.6667, 0.8333, 0.3677], ["Si", 0.5, 1.0, 0.3677], ["Si", 0.6667, 0.3333, 0.3677], ["Si", 0.8333, 0.6667, 0.3677], ["Si", 0.8333, 0.1667, 0.3677], ["C", 0.1667, 0.6667, 0.3543], ["C", 0.3333, 0.0, 0.3543], ["C", 0.1667, 0.1667, 0.3543], ["C", 0.3333, 0.5, 0.3543], ["C", 0.5, 0.8333, 0.3543], ["C", 0.5, 0.3333, 0.3543], ["C", 0.6667, 0.6667, 0.3543], ["C", 0.8333, 0.0, 0.3543], ["C", 0.6667, 0.1667, 0.3543], ["C", 0.8333, 0.5, 0.3543], ["C", 0.0, 0.8333, 0.3543], ["C", 0.0, 0.3333, 0.3543], ["H", 0.1667, 0.6667, 0.3316], ["H", 0.3333, 0.0, 0.3316], ["H", 0.1667, 0.1667, 0.3316], ["H", 0.3333, 0.5, 0.3316], ["H", 0.5, 0.8333, 0.3316], ["H", 0.5, 0.3333, 0.3316], ["H", 0.6667, 0.6667, 0.3316], ["H", 0.8333, 0.0, 0.3316], ["H", 0.6667, 0.1667, 0.3316], ["H", 0.8333, 0.5, 0.3316], ["H", 0.0, 0.8333, 0.3316], ["H", 0.0, 0.3333, 0.3316], ["Si", 0.0, 0.5054, 0.0006], ["Si", 0.1739, 0.8392, 0.9988], ["Si", 0.0072, 0.0106, 0.0005], ["Si", 0.1705, 0.3401, 0.0003], ["Si", 0.3311, 0.6713, 0.9988], ["Si", 0.3363, 0.1719, 0.9995], ["Si", 0.4982, 0.506, 0.9988], ["Si", 0.6744, 0.8373, 0.999], ["Si", 0.508, 0.0108, 0.9999], ["Si", 0.6706, 0.3415, 0.9983], ["Si", 0.8354, 0.6719, 0.9996], ["Si", 0.8352, 0.1724, 0.0013], ["C", 0.167, 0.6711, 0.0134], ["C", 0.3373, 0.0045, 0.013], ["C", 0.1713, 0.1742, 0.0139], ["C", 0.3349, 0.5072, 0.0131], ["C", 0.5041, 0.8376, 0.0113], ["C", 0.5032, 0.3402, 0.0121], ["C", 0.6684, 0.6695, 0.0129], ["C", 0.8363, 0.004, 0.0134], ["C", 0.6702, 0.1756, 0.0138], ["C", 0.8353, 0.5064, 0.013], ["C", 0.0046, 0.8391, 0.0119], ["C", 0.0034, 0.3401, 0.0139], ["Si", 0.1667, 0.6673, 0.0533], ["Si", 0.3339, 0.0006, 0.0531], ["Si", 0.1675, 0.168, 0.0535], ["Si", 0.3336, 0.5013, 0.0532], ["Si", 0.5008, 0.8338, 0.0526], ["Si", 0.5006, 0.3346, 0.0527], ["Si", 0.6667, 0.6667, 0.0531], ["Si", 0.8336, 0.0003, 0.0534], ["Si", 0.6669, 0.1685, 0.0534], ["Si", 0.8333, 0.5009, 0.0533], ["Si", 0.001, 0.8342, 0.0529], ["Si", 0.0008, 0.3346, 0.0536], ["C", 0.1667, 0.5, 0.0666], ["C", 0.3333, 0.8333, 0.0666], ["C", 0.1667, 1.0, 0.0666], ["C", 0.3333, 0.3333, 0.0666], ["C", 0.5, 0.6667, 0.0666], ["C", 0.5, 0.1667, 0.0666], ["C", 0.6667, 0.5, 0.0666], ["C", 0.8333, 0.8333, 0.0666], ["C", 0.6667, 1.0, 0.0666], ["C", 0.8333, 0.3333, 0.0666], ["C", 0.0, 0.6667, 0.0666], ["C", 0.0, 0.1667, 0.0666], ["Si", 0.1667, 0.5, 0.1068], ["Si", 0.3333, 0.8333, 0.1068], ["Si", 0.1667, 1.0, 0.1068], ["Si", 0.3333, 0.3333, 0.1068], ["Si", 0.5, 0.6667, 0.1068], ["Si", 0.5, 0.1667, 0.1068], ["Si", 0.6667, 0.5, 0.1068], ["Si", 0.8333, 0.8333, 0.1068], ["Si", 0.6667, 1.0, 0.1068], ["Si", 0.8333, 0.3333, 0.1068], ["Si", 0.0, 0.6667, 0.1068], ["Si", 0.0, 0.1667, 0.1068], ["C", 0.1667, 0.6667, 0.1202], ["C", 0.3333, 0.0, 0.1202], ["C", 0.1667, 0.1667, 0.1202], ["C", 0.3333, 0.5, 0.1202], ["C", 0.5, 0.8333, 0.1202], ["C", 0.5, 0.3333, 0.1202], ["C", 0.6667, 0.6667, 0.1202], ["C", 0.8333, 0.0, 0.1202], ["C", 0.6667, 0.1667, 0.1202], ["C", 0.8333, 0.5, 0.1202], ["C", 0.0, 0.8333, 0.1202], ["C", 0.0, 0.3333, 0.1202], ["Si", 0.1667, 0.6667, 0.1602], ["Si", 0.3333, 0.0, 0.1602], ["Si", 0.1667, 0.1667, 0.1602], ["Si", 0.3333, 0.5, 0.1602], ["Si", 0.5, 0.8333, 0.1602], ["Si", 0.5, 0.3333, 0.1602], ["Si", 0.6667, 0.6667, 0.1602], ["Si", 0.8333, 0.0, 0.1602], ["Si", 0.6667, 0.1667, 0.1602], ["Si", 0.8333, 0.5, 0.1602], ["Si", 0.0, 0.8333, 0.1602], ["Si", 0.0, 0.3333, 0.1602], ["C", 1.0, 0.5, 0.1735], ["C", 0.1667, 0.8333, 0.1735], ["C", 0.0, 0.0, 0.1735], ["C", 0.1667, 0.3333, 0.1735], ["C", 0.3333, 0.6667, 0.1735], ["C", 0.3333, 0.1667, 0.1735], ["C", 0.5, 0.5, 0.1735], ["C", 0.6667, 0.8333, 0.1735], ["C", 0.5, 1.0, 0.1735], ["C", 0.6667, 0.3333, 0.1735], ["C", 0.8333, 0.6667, 0.1735], ["C", 0.8333, 0.1667, 0.1735], ["Si", 1.0, 0.5, 0.2136], ["Si", 0.1667, 0.8333, 0.2136], ["Si", 0.0, 0.0, 0.2136], ["Si", 0.1667, 0.3333, 0.2136], ["Si", 0.3333, 0.6667, 0.2136], ["Si", 0.3333, 0.1667, 0.2136], ["Si", 0.5, 0.5, 0.2136], ["Si", 0.6667, 0.8333, 0.2136], ["Si", 0.5, 1.0, 0.2136], ["Si", 0.6667, 0.3333, 0.2136], ["Si", 0.8333, 0.6667, 0.2136], ["Si", 0.8333, 0.1667, 0.2136], ["C", 0.1667, 0.6667, 0.227], ["C", 0.3333, 0.0, 0.227], ["C", 0.1667, 0.1667, 0.227], ["C", 0.3333, 0.5, 0.227], ["C", 0.5, 0.8333, 0.227], ["C", 0.5, 0.3333, 0.227], ["C", 0.6667, 0.6667, 0.227], ["C", 0.8333, 0.0, 0.227], ["C", 0.6667, 0.1667, 0.227], ["C", 0.8333, 0.5, 0.227], ["C", 0.0, 0.8333, 0.227], ["C", 0.0, 0.3333, 0.227], ["H", 0.1667, 0.6667, 0.2497], ["H", 0.3333, 0.0, 0.2497], ["H", 0.1667, 0.1667, 0.2497], ["H", 0.3333, 0.5, 0.2497], ["H", 0.5, 0.8333, 0.2497], ["H", 0.5, 0.3333, 0.2497], ["H", 0.6667, 0.6667, 0.2497], ["H", 0.8333, 0.0, 0.2497], ["H", 0.6667, 0.1667, 0.2497], ["H", 0.8333, 0.5, 0.2497], ["H", 0.0, 0.8333, 0.2497], ["H", 0.0, 0.3333, 0.2497], ["O", 0.4161, 0.5087, 0.6702], ["O", 0.1429, 0.7702, 0.6939], ["O", 0.2533, 0.6513, 0.7305], ["Ga", 0.4473, 0.1353, 0.7452], ["O", 0.6925, 0.9635, 0.7845], ["Si", 0.1597, 0.8684, 0.7209], ["O", 0.4196, 0.3773, 0.9156], ["O", 0.6776, 0.3443, 0.618], ["O", 0.1127, 0.1338, 0.6635], ["O", 0.4019, 0.8743, 0.9245], ["Ga", 0.3356, 0.5279, 0.6375], ["O", 0.9379, 0.4045, 0.8085], ["O", 0.0204, 0.0244, 0.9662], ["O", 0.4973, 0.1542, 0.9178], ["O", 0.6722, 0.0284, 0.6615], ["Ga", 0.2544, 0.687, 0.693], ["O", 0.7824, 0.5081, 0.7294], ["O", 0.1749, 0.3202, 0.6176], ["O", 0.3083, 0.6737, 0.9643], ["O", 0.1669, 0.0831, 0.9157], ["O", 0.3646, 0.3661, 0.813], ["O", 0.3098, 0.7358, 0.8679], ["O", 0.837, 0.7008, 0.615], ["Ga", 0.8226, 0.9862, 0.8585], ["O", 0.8425, 0.1822, 0.9674], ["O", 0.1891, 0.8341, 0.964], ["O", 0.3291, 0.1666, 0.966], ["Si", 0.8674, 0.5501, 0.8729], ["Si", 0.6709, 0.015, 0.6279], ["Si", 0.8366, 0.1721, 0.9091], ["Si", 0.2965, 0.3672, 0.844], ["Si", 0.8697, 0.7021, 0.648], ["O", 0.2943, 0.1586, 0.6177], ["Si", 0.4793, 0.345, 0.7932], ["O", 0.1491, 0.3777, 0.8436], ["Ga", 0.5065, 0.4721, 0.7357], ["O", 0.8148, 0.5316, 0.9049], ["O", 0.8916, 0.8729, 0.923], ["Si", 0.6749, 0.3419, 0.717], ["Si", 0.5278, 0.0368, 0.9318], ["O", 0.6758, 0.0537, 0.9177], ["O", 0.6429, 0.8086, 0.8642], ["O", 0.964, 0.4706, 0.7551], ["O", 0.8876, 0.9816, 0.7021], ["O", 0.8527, 0.1631, 0.8751], ["Si", 0.866, 0.0701, 0.7928], ["Si", 0.578, 0.8829, 0.6807], ["Ga", 0.6344, 0.6492, 0.8455], ["Ga", 0.9541, 0.31, 0.8441], ["O", 0.4124, 0.8056, 0.6722], ["Si", 0.2596, 0.7626, 0.9426], ["O", 0.562, 0.4833, 0.772], ["O", 0.9561, 0.8517, 0.6635], ["O", 0.437, 0.535, 0.8558], ["Ga", 0.7933, 0.4562, 0.8183], ["O", 0.6433, 0.7799, 0.6679], ["O", 0.3904, 0.1972, 0.7751], ["Ga", 0.7346, 0.8384, 0.7204], ["O", 0.94, 0.5947, 0.6518], ["O", 0.131, 0.9944, 0.7082], ["O", 0.8985, 0.3391, 0.9198], ["Ga", 0.4361, 0.6857, 0.8801], ["O", 0.7274, 0.328, 0.6854], ["O", 0.8156, 0.1553, 0.6148], ["Ga", 0.1555, 0.0463, 0.8743], ["O", 0.7698, 0.5878, 0.8489], ["O", 0.5283, 0.0322, 0.9661], ["O", 0.6994, 0.8311, 0.9644], ["Ga", 0.3646, 0.2016, 0.9289], ["Si", 0.1898, 0.7646, 0.8829], ["Si", 0.5844, 0.6139, 0.6765], ["O", 0.3081, 0.6503, 0.6141], ["O", 0.0104, 0.0278, 0.614], ["Si", 0.6158, 0.7883, 0.7808], ["O", 0.8301, 0.6722, 0.9639], ["Si", 0.9141, 0.5892, 0.752], ["O", 0.9656, 0.1481, 0.9224], ["O", 0.6804, 0.3578, 0.9637], ["O", 0.9475, 0.2192, 0.7743], ["Si", 0.0984, 0.6208, 0.6353], ["O", 0.2325, 0.9302, 0.8788], ["O", 0.8433, 0.4033, 0.8554], ["O", 0.0231, 0.7582, 0.7432], ["O", 0.6235, 0.6305, 0.7104], ["O", 0.3154, 0.9539, 0.7359], ["O", 0.3377, 0.4666, 0.736], ["O", 0.0116, 0.487, 0.6133], ["O", 0.1689, 0.3477, 0.9655], ["Si", 0.0213, 0.9928, 0.6848], ["O", 0.9898, 0.4975, 0.9647], ["Si", 0.3072, 0.5773, 0.7533], ["O", 0.6482, 0.6416, 0.922], ["Ga", 0.7459, 0.4114, 0.6525], ["O", 0.6415, 0.2087, 0.7378], ["O", 0.6751, 0.7289, 0.8081], ["Si", 0.7655, 0.7551, 0.9435], ["O", 0.8613, 0.115, 0.8259], ["O", 0.0333, 0.6676, 0.867], ["O", 0.7078, 0.5787, 0.6615], ["O", 0.7281, 0.7767, 0.7573], ["O", 0.1435, 0.7758, 0.618], ["Ga", 0.0058, 0.332, 0.9517], ["Si", 0.0126, 0.3932, 0.7788], ["O", 0.3973, 0.6098, 0.9153], ["Si", 0.4772, 0.5307, 0.9299], ["O", 0.9693, 0.9541, 0.862], ["Ga", 0.8264, 0.4588, 0.9388], ["O", 0.5249, 0.0092, 0.6152], ["O", 0.4511, 0.7023, 0.7715], ["O", 0.8707, 0.6175, 0.7854], ["O", 0.604, 0.8961, 0.7143], ["O", 0.6062, 0.342, 0.812], ["O", 0.4798, 0.5153, 0.616], ["O", 0.6697, 0.8709, 0.6148], ["O", 0.9497, 0.9771, 0.7907], ["O", 0.1865, 0.4879, 0.7781], ["Ga", 0.857, 0.7833, 0.7869], ["O", 0.4846, 0.52, 0.9646], ["Si", 0.1498, 0.1583, 0.6301], ["Si", 0.0167, 0.0331, 0.9325], ["O", 0.172, 0.5677, 0.6595], ["O", 0.1494, 0.6917, 0.9158], ["O", 0.5105, 0.3238, 0.7162], ["O", 0.2742, 0.2298, 0.8617]]}, "structure_after_r2scan": {"lattice_angstrom": [[9.228, 5.328, 0.0], [-9.228, 5.328, 0.0], [0.0, 0.0, 47.142]], "sites_fractional": [["Si", 0.9991, 0.4943, 0.5796], ["Si", 0.1599, 0.818, 0.5838], ["Si", 0.9976, 0.9993, 0.5798], ["Si", 0.1653, 0.3284, 0.5807], ["Si", 0.3305, 0.6612, 0.5804], ["Si", 0.3271, 0.162, 0.583], ["Si", 0.4961, 0.4981, 0.582], ["Si", 0.664, 0.8338, 0.5808], ["Si", 0.4994, 0.9978, 0.5813], ["Si", 0.6661, 0.3326, 0.5831], ["Si", 0.8303, 0.6687, 0.5808], ["Si", 0.829, 0.1624, 0.5806], ["C", 0.1647, 0.6618, 0.5671], ["C", 0.3277, 0.9935, 0.5711], ["C", 0.1658, 0.1647, 0.5672], ["C", 0.3295, 0.4948, 0.5675], ["C", 0.4963, 0.8303, 0.5675], ["C", 0.4971, 0.3292, 0.5699], ["C", 0.6631, 0.6654, 0.5683], ["C", 0.8315, 0.9976, 0.5671], ["C", 0.6646, 0.1669, 0.5678], ["C", 0.832, 0.4999, 0.5689], ["C", 0.0008, 0.8319, 0.5688], ["C", 0.9977, 0.3269, 0.5681], ["Si", 0.1666, 0.6665, 0.5276], ["Si", 0.3319, 0.9984, 0.529], ["Si", 0.167, 0.167, 0.5276], ["Si", 0.3324, 0.4987, 0.5277], ["Si", 0.4993, 0.8327, 0.5278], ["Si", 0.4993, 0.3321, 0.5288], ["Si", 0.6657, 0.6665, 0.5281], ["Si", 0.8328, 0.9995, 0.5275], ["Si", 0.6662, 0.167, 0.528], ["Si", 0.8326, 0.4999, 0.5282], ["Si", 0.0008, 0.8331, 0.5282], ["Si", 0.9998, 0.3317, 0.5277], ["C", 0.1667, 0.5, 0.5147], ["C", 0.3333, 0.8333, 0.5147], ["C", 0.1667, 1.0, 0.5147], ["C", 0.3333, 0.3333, 0.5147], ["C", 0.5, 0.6667, 0.5147], ["C", 0.5, 0.1667, 0.5147], ["C", 0.6667, 0.5, 0.5147], ["C", 0.8333, 0.8333, 0.5147], ["C", 0.6667, 1.0, 0.5147], ["C", 0.8333, 0.3333, 0.5147], ["C", 0.0, 0.6667, 0.5147], ["C", 0.0, 0.1667, 0.5147], ["Si", 0.1667, 0.5, 0.4745], ["Si", 0.3333, 0.8333, 0.4745], ["Si", 0.1667, 1.0, 0.4745], ["Si", 0.3333, 0.3333, 0.4745], ["Si", 0.5, 0.6667, 0.4745], ["Si", 0.5, 0.1667, 0.4745], ["Si", 0.6667, 0.5, 0.4745], ["Si", 0.8333, 0.8333, 0.4745], ["Si", 0.6667, 1.0, 0.4745], ["Si", 0.8333, 0.3333, 0.4745], ["Si", 0.0, 0.6667, 0.4745], ["Si", 0.0, 0.1667, 0.4745], ["C", 0.1667, 0.6667, 0.4611], ["C", 0.3333, 0.0, 0.4611], ["C", 0.1667, 0.1667, 0.4611], ["C", 0.3333, 0.5, 0.4611], ["C", 0.5, 0.8333, 0.4611], ["C", 0.5, 0.3333, 0.4611], ["C", 0.6667, 0.6667, 0.4611], ["C", 0.8333, 0.0, 0.4611], ["C", 0.6667, 0.1667, 0.4611], ["C", 0.8333, 0.5, 0.4611], ["C", 0.0, 0.8333, 0.4611], ["C", 0.0, 0.3333, 0.4611], ["Si", 0.1667, 0.6667, 0.4211], ["Si", 0.3333, 0.0, 0.4211], ["Si", 0.1667, 0.1667, 0.4211], ["Si", 0.3333, 0.5, 0.4211], ["Si", 0.5, 0.8333, 0.4211], ["Si", 0.5, 0.3333, 0.4211], ["Si", 0.6667, 0.6667, 0.4211], ["Si", 0.8333, 0.0, 0.4211], ["Si", 0.6667, 0.1667, 0.4211], ["Si", 0.8333, 0.5, 0.4211], ["Si", 0.0, 0.8333, 0.4211], ["Si", 0.0, 0.3333, 0.4211], ["C", 1.0, 0.5, 0.4078], ["C", 0.1667, 0.8333, 0.4078], ["C", 0.0, 0.0, 0.4078], ["C", 0.1667, 0.3333, 0.4078], ["C", 0.3333, 0.6667, 0.4078], ["C", 0.3333, 0.1667, 0.4078], ["C", 0.5, 0.5, 0.4078], ["C", 0.6667, 0.8333, 0.4078], ["C", 0.5, 1.0, 0.4078], ["C", 0.6667, 0.3333, 0.4078], ["C", 0.8333, 0.6667, 0.4078], ["C", 0.8333, 0.1667, 0.4078], ["Si", 1.0, 0.5, 0.3677], ["Si", 0.1667, 0.8333, 0.3677], ["Si", 0.0, 0.0, 0.3677], ["Si", 0.1667, 0.3333, 0.3677], ["Si", 0.3333, 0.6667, 0.3677], ["Si", 0.3333, 0.1667, 0.3677], ["Si", 0.5, 0.5, 0.3677], ["Si", 0.6667, 0.8333, 0.3677], ["Si", 0.5, 1.0, 0.3677], ["Si", 0.6667, 0.3333, 0.3677], ["Si", 0.8333, 0.6667, 0.3677], ["Si", 0.8333, 0.1667, 0.3677], ["C", 0.1667, 0.6667, 0.3543], ["C", 0.3333, 0.0, 0.3543], ["C", 0.1667, 0.1667, 0.3543], ["C", 0.3333, 0.5, 0.3543], ["C", 0.5, 0.8333, 0.3543], ["C", 0.5, 0.3333, 0.3543], ["C", 0.6667, 0.6667, 0.3543], ["C", 0.8333, 0.0, 0.3543], ["C", 0.6667, 0.1667, 0.3543], ["C", 0.8333, 0.5, 0.3543], ["C", 0.0, 0.8333, 0.3543], ["C", 0.0, 0.3333, 0.3543], ["H", 0.1667, 0.6667, 0.3316], ["H", 0.3333, 0.0, 0.3316], ["H", 0.1667, 0.1667, 0.3316], ["H", 0.3333, 0.5, 0.3316], ["H", 0.5, 0.8333, 0.3316], ["H", 0.5, 0.3333, 0.3316], ["H", 0.6667, 0.6667, 0.3316], ["H", 0.8333, 0.0, 0.3316], ["H", 0.6667, 0.1667, 0.3316], ["H", 0.8333, 0.5, 0.3316], ["H", 0.0, 0.8333, 0.3316], ["H", 0.0, 0.3333, 0.3316], ["Si", 0.9988, 0.5016, 0.0007], ["Si", 0.1726, 0.8355, 0.9991], ["Si", 0.0062, 0.0069, 0.0008], ["Si", 0.1699, 0.3367, 0.0005], ["Si", 0.3304, 0.6678, 0.9993], ["Si", 0.3354, 0.1686, 0.9997], ["Si", 0.4974, 0.5023, 0.9993], ["Si", 0.6729, 0.8339, 0.9993], ["Si", 0.5067, 0.0069, 0.0002], ["Si", 0.6691, 0.3379, 0.9987], ["Si", 0.8344, 0.669, 0.0001], ["Si", 0.8342, 0.1688, 0.0014], ["C", 0.1659, 0.6677, 0.0134], ["C", 0.3365, 0.0015, 0.013], ["C", 0.1706, 0.171, 0.0139], ["C", 0.3342, 0.5041, 0.0133], ["C", 0.5031, 0.8348, 0.0114], ["C", 0.502, 0.3371, 0.0123], ["C", 0.6672, 0.6666, 0.0132], ["C", 0.8356, 0.0012, 0.0134], ["C", 0.6692, 0.1721, 0.0138], ["C", 0.8345, 0.5036, 0.0131], ["C", 0.0039, 0.8362, 0.012], ["C", 0.0024, 0.3368, 0.0139], ["Si", 0.1663, 0.6666, 0.0533], ["Si", 0.3337, 0.0001, 0.0531], ["Si", 0.1674, 0.1676, 0.0535], ["Si", 0.3333, 0.5007, 0.0532], ["Si", 0.5006, 0.8332, 0.0526], ["Si", 0.5005, 0.334, 0.0528], ["Si", 0.6664, 0.6662, 0.0532], ["Si", 0.8334, 0.9999, 0.0534], ["Si", 0.6668, 0.168, 0.0534], ["Si", 0.8332, 0.5004, 0.0533], ["Si", 0.001, 0.8336, 0.0529], ["Si", 0.0006, 0.3342, 0.0536], ["C", 0.1667, 0.5, 0.0666], ["C", 0.3333, 0.8333, 0.0666], ["C", 0.1667, 1.0, 0.0666], ["C", 0.3333, 0.3333, 0.0666], ["C", 0.5, 0.6667, 0.0666], ["C", 0.5, 0.1667, 0.0666], ["C", 0.6667, 0.5, 0.0666], ["C", 0.8333, 0.8333, 0.0666], ["C", 0.6667, 1.0, 0.0666], ["C", 0.8333, 0.3333, 0.0666], ["C", 0.0, 0.6667, 0.0666], ["C", 0.0, 0.1667, 0.0666], ["Si", 0.1667, 0.5, 0.1068], ["Si", 0.3333, 0.8333, 0.1068], ["Si", 0.1667, 1.0, 0.1068], ["Si", 0.3333, 0.3333, 0.1068], ["Si", 0.5, 0.6667, 0.1068], ["Si", 0.5, 0.1667, 0.1068], ["Si", 0.6667, 0.5, 0.1068], ["Si", 0.8333, 0.8333, 0.1068], ["Si", 0.6667, 1.0, 0.1068], ["Si", 0.8333, 0.3333, 0.1068], ["Si", 0.0, 0.6667, 0.1068], ["Si", 0.0, 0.1667, 0.1068], ["C", 0.1667, 0.6667, 0.1202], ["C", 0.3333, 0.0, 0.1202], ["C", 0.1667, 0.1667, 0.1202], ["C", 0.3333, 0.5, 0.1202], ["C", 0.5, 0.8333, 0.1202], ["C", 0.5, 0.3333, 0.1202], ["C", 0.6667, 0.6667, 0.1202], ["C", 0.8333, 0.0, 0.1202], ["C", 0.6667, 0.1667, 0.1202], ["C", 0.8333, 0.5, 0.1202], ["C", 0.0, 0.8333, 0.1202], ["C", 0.0, 0.3333, 0.1202], ["Si", 0.1667, 0.6667, 0.1602], ["Si", 0.3333, 0.0, 0.1602], ["Si", 0.1667, 0.1667, 0.1602], ["Si", 0.3333, 0.5, 0.1602], ["Si", 0.5, 0.8333, 0.1602], ["Si", 0.5, 0.3333, 0.1602], ["Si", 0.6667, 0.6667, 0.1602], ["Si", 0.8333, 0.0, 0.1602], ["Si", 0.6667, 0.1667, 0.1602], ["Si", 0.8333, 0.5, 0.1602], ["Si", 0.0, 0.8333, 0.1602], ["Si", 0.0, 0.3333, 0.1602], ["C", 1.0, 0.5, 0.1735], ["C", 0.1667, 0.8333, 0.1735], ["C", 0.0, 0.0, 0.1735], ["C", 0.1667, 0.3333, 0.1735], ["C", 0.3333, 0.6667, 0.1735], ["C", 0.3333, 0.1667, 0.1735], ["C", 0.5, 0.5, 0.1735], ["C", 0.6667, 0.8333, 0.1735], ["C", 0.5, 1.0, 0.1735], ["C", 0.6667, 0.3333, 0.1735], ["C", 0.8333, 0.6667, 0.1735], ["C", 0.8333, 0.1667, 0.1735], ["Si", 1.0, 0.5, 0.2136], ["Si", 0.1667, 0.8333, 0.2136], ["Si", 0.0, 0.0, 0.2136], ["Si", 0.1667, 0.3333, 0.2136], ["Si", 0.3333, 0.6667, 0.2136], ["Si", 0.3333, 0.1667, 0.2136], ["Si", 0.5, 0.5, 0.2136], ["Si", 0.6667, 0.8333, 0.2136], ["Si", 0.5, 1.0, 0.2136], ["Si", 0.6667, 0.3333, 0.2136], ["Si", 0.8333, 0.6667, 0.2136], ["Si", 0.8333, 0.1667, 0.2136], ["C", 0.1667, 0.6667, 0.227], ["C", 0.3333, 0.0, 0.227], ["C", 0.1667, 0.1667, 0.227], ["C", 0.3333, 0.5, 0.227], ["C", 0.5, 0.8333, 0.227], ["C", 0.5, 0.3333, 0.227], ["C", 0.6667, 0.6667, 0.227], ["C", 0.8333, 0.0, 0.227], ["C", 0.6667, 0.1667, 0.227], ["C", 0.8333, 0.5, 0.227], ["C", 0.0, 0.8333, 0.227], ["C", 0.0, 0.3333, 0.227], ["H", 0.1667, 0.6667, 0.2497], ["H", 0.3333, 0.0, 0.2497], ["H", 0.1667, 0.1667, 0.2497], ["H", 0.3333, 0.5, 0.2497], ["H", 0.5, 0.8333, 0.2497], ["H", 0.5, 0.3333, 0.2497], ["H", 0.6667, 0.6667, 0.2497], ["H", 0.8333, 0.0, 0.2497], ["H", 0.6667, 0.1667, 0.2497], ["H", 0.8333, 0.5, 0.2497], ["H", 0.0, 0.8333, 0.2497], ["H", 0.0, 0.3333, 0.2497], ["O", 0.3983, 0.4871, 0.6696], ["O", 0.1092, 0.7313, 0.6983], ["O", 0.2498, 0.6268, 0.7307], ["Ga", 0.4323, 0.1003, 0.7464], ["O", 0.6843, 0.9345, 0.7853], ["Si", 0.1347, 0.8408, 0.7235], ["O", 0.4213, 0.3679, 0.916], ["O", 0.671, 0.3368, 0.6178], ["O", 0.1108, 0.1185, 0.6642], ["O", 0.3982, 0.8648, 0.9248], ["Ga", 0.335, 0.5099, 0.6351], ["O", 0.9258, 0.3745, 0.8091], ["O", 0.0202, 0.0181, 0.9665], ["O", 0.4983, 0.145, 0.9178], ["O", 0.6657, 0.0147, 0.6622], ["Ga", 0.2409, 0.6729, 0.6941], ["O", 0.766, 0.4784, 0.7303], ["O", 0.1739, 0.3139, 0.6184], ["O", 0.3068, 0.6666, 0.9647], ["O", 0.1665, 0.07, 0.9161], ["O", 0.3583, 0.3427, 0.813], ["O", 0.3042, 0.7142, 0.8681], ["O", 0.8282, 0.6928, 0.6149], ["Ga", 0.8172, 0.9636, 0.8595], ["O", 0.8423, 0.1783, 0.9674], ["O", 0.187, 0.8266, 0.9641], ["O", 0.3285, 0.1621, 0.9662], ["Si", 0.8622, 0.529, 0.8735], ["Si", 0.6674, 0.0059, 0.6284], ["Si", 0.8353, 0.1591, 0.9096], ["Si", 0.291, 0.3447, 0.8441], ["Si", 0.8542, 0.6887, 0.6479], ["O", 0.293, 0.1531, 0.618], ["Si", 0.4717, 0.3184, 0.7936], ["O", 0.143, 0.3543, 0.8439], ["Ga", 0.4953, 0.447, 0.7357], ["O", 0.8088, 0.5156, 0.9053], ["O", 0.8888, 0.8657, 0.9234], ["Si", 0.6567, 0.3156, 0.7161], ["Si", 0.5263, 0.0261, 0.9321], ["O", 0.6745, 0.0409, 0.9184], ["O", 0.6379, 0.7858, 0.864], ["O", 0.9495, 0.4415, 0.7557], ["O", 0.8766, 0.9621, 0.7021], ["O", 0.8492, 0.1429, 0.8755], ["Si", 0.8582, 0.0417, 0.7933], ["Si", 0.5644, 0.8735, 0.6821], ["Ga", 0.6287, 0.6257, 0.8456], ["Ga", 0.9476, 0.2847, 0.8445], ["O", 0.3983, 0.8172, 0.6766], ["Si", 0.2567, 0.7534, 0.9431], ["O", 0.5545, 0.4534, 0.7717], ["O", 0.9461, 0.837, 0.6636], ["O", 0.4312, 0.5125, 0.8558], ["Ga", 0.7837, 0.4296, 0.8197], ["O", 0.6137, 0.7593, 0.6683], ["O", 0.3832, 0.168, 0.7762], ["Ga", 0.7236, 0.8183, 0.7205], ["O", 0.9251, 0.5822, 0.6517], ["O", 0.1158, 0.97, 0.7094], ["O", 0.8952, 0.3269, 0.9194], ["Ga", 0.4306, 0.6641, 0.88], ["O", 0.7156, 0.311, 0.6847], ["O", 0.8115, 0.1476, 0.6155], ["Ga", 0.1522, 0.0265, 0.8751], ["O", 0.7644, 0.5646, 0.8492], ["O", 0.5267, 0.0246, 0.9662], ["O", 0.6966, 0.8257, 0.9646], ["Ga", 0.3655, 0.192, 0.9293], ["Si", 0.1851, 0.744, 0.8832], ["Si", 0.5653, 0.5955, 0.6767], ["O", 0.3173, 0.6458, 0.6148], ["O", 0.0084, 0.0233, 0.6144], ["Si", 0.608, 0.7593, 0.7813], ["O", 0.8284, 0.6686, 0.9645], ["Si", 0.8951, 0.5567, 0.7533], ["O", 0.9679, 0.1409, 0.9228], ["O", 0.6772, 0.3513, 0.964], ["O", 0.9379, 0.1916, 0.7749], ["Si", 0.0865, 0.6144, 0.6363], ["O", 0.2272, 0.9091, 0.8788], ["O", 0.8377, 0.3807, 0.8564], ["O", 0.997, 0.733, 0.7464], ["O", 0.6063, 0.6098, 0.7104], ["O", 0.289, 0.9207, 0.739], ["O", 0.323, 0.4326, 0.7381], ["O", 0.0106, 0.4828, 0.6138], ["O", 0.1679, 0.3422, 0.9657], ["Si", 0.013, 0.9768, 0.6852], ["O", 0.9871, 0.4898, 0.9647], ["Si", 0.2968, 0.5495, 0.754], ["O", 0.6463, 0.6344, 0.9225], ["Ga", 0.734, 0.3986, 0.6524], ["O", 0.6219, 0.1782, 0.736], ["O", 0.6682, 0.6993, 0.8079], ["Si", 0.7629, 0.7489, 0.9441], ["O", 0.8569, 0.0882, 0.8264], ["O", 0.0284, 0.6444, 0.8674], ["O", 0.6929, 0.5665, 0.6614], ["O", 0.7192, 0.7502, 0.757], ["O", 0.1375, 0.7689, 0.6186], ["Ga", 0.0059, 0.326, 0.9516], ["Si", 0.0009, 0.3653, 0.7792], ["O", 0.3935, 0.596, 0.9155], ["Si", 0.4763, 0.5206, 0.9305], ["O", 0.966, 0.9355, 0.8629], ["Ga", 0.8237, 0.4459, 0.9393], ["O", 0.5227, 0.0022, 0.6157], ["O", 0.4426, 0.6727, 0.7723], ["O", 0.8548, 0.5836, 0.7868], ["O", 0.5986, 0.8827, 0.7155], ["O", 0.5968, 0.3159, 0.813], ["O", 0.4838, 0.5037, 0.6159], ["O", 0.6681, 0.8635, 0.6152], ["O", 0.9414, 0.9486, 0.7907], ["O", 0.1742, 0.4638, 0.7786], ["Ga", 0.8527, 0.7563, 0.7855], ["O", 0.4831, 0.5125, 0.9651], ["Si", 0.1481, 0.1499, 0.6308], ["Si", 0.0169, 0.0242, 0.9329], ["O", 0.1637, 0.5675, 0.6601], ["O", 0.147, 0.6768, 0.9164], ["O", 0.4968, 0.3031, 0.7148], ["O", 0.2716, 0.2092, 0.8621]]}, "definitions": "The barrier for holes is the channel's valence edge less the insulator's, and that for electrons is the insulator's conduction edge less the channel's. By our own rule, the glass's valence edge passes over one filled level for every 20 anions, which in oxides usually puts it 0.2 to 0.7 eV under the highest, and with nitrogen can put it further. Its conduction edge passes over up to as many empty levels that are spread over fewer than ten atoms.", "run_times": ["r²SCAN and HSE06 on the channel's crystal (8 atoms): 8 s on 16 vCPUs (Intel Xeon).", "melt, quench and vibrations of the glass with PET-MAD, 6 runs (112 atoms): 2,393 to 4,398 s each on 4 vCPUs (AMD EPYC).", "r²SCAN relaxation of the glass in the DFT code, 6 runs (112 atoms): 117 to 2,294 s each on 16 vCPUs (AMD EPYC, Intel Xeon).", "levels of the glass in the DFT code, once with HSE06 and twice with dielectric-dependent PBE0, 6 runs (112 atoms): 257 to 358 s each on 16 vCPUs (AMD EPYC).", "melt and quench of the insulator on the channel with PET-MAD, 10 runs (292 atoms): 528 to 5,545 s each on 16 vCPUs (AMD EPYC, Intel Xeon).", "r²SCAN relaxation of the stack in the DFT code, 10 runs (388 atoms): 215 to 471 s each on 16 vCPUs (Intel Xeon)."]}